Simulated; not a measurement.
{"formula": "La2Rh3Ge5", "space_group": "Ibam", "property": "orbital make-up of the electronic states", "method": {"name": "r²SCAN, with Löwdin's projections of the states", "program": "our DFT code", "known_error": "In our tests on 61 crystals, our DFT code and VASP agreed within 0.05 eV on a centre and 1 point on a share nine times in ten, but another choice of orbitals often changes a share by 10 to 60% of itself, and typically moves a centre by 0.1 eV, or by 0.3 for an early metal's d and 0.7 for a metal's p."}, "notes": ["Our DFT code projects the states on free atoms' orbitals, made orthogonal by Löwdin's method, and our own script averages over energy, so counts and shares are approximate.", "A shell's centre is the mean energy of the middle 80% of its filled states, over all its element's atoms, and its marks are the means around their 10% and 90% points. Its count includes its share of the bonds, so a formally empty shell has one too.", "Energies are from the Fermi level, and states are counted down to −12 eV, or −17 for La 5d, Ge 4s and Ge 4p. A shell may have gaps between its marks, so its centre is a mean and needn't be a level. Weight in a distant band can pull a mark far out, and the centre too.", "Densities of states are of both spins, and are converged to about 5%, except beside narrow peaks and in dips. Those at the Fermi level are averaged over about 0.1 eV, so beside a steep edge they take in its tail.", "The rest of the states lies in shells that aren't named, such as most elements' outer s, or in no orbital, as between the atoms. Most metals' empty p shells aren't projected on, so their neighbours' counts and shares take in part of that weight.", "The d shell of La is wide enough to take in part of the neighbours' states, so its weight in the filled states and at the Fermi level can be too high.", "The f shell of La is empty in the free atom, so its count is mixed in from other states, and its weight in the filled states and at the Fermi level depends much on the projection."], "caution": "The crystal's structure or ground state is in some doubt; see the notes after the results.", "structure": {"cell": {"a": 10.168, "b": 12.175, "c": 6.093}, "sites": [["La", "8j", 0.232, 0.3679, 0], ["Rh", "4a", 0, 0, 0.25], ["Rh", "8j", 0.1084, 0.6397, 0], ["Ge", "4b", 0.5, 0, 0.25], ["Ge", "8g", 0, 0.2259, 0.25], ["Ge", "8j", 0.1553, 0.1012, 0]], "relaxed_in": "r²SCAN", "starting_structure": "a calculated one from the Open Quantum Materials Database"}, "values": {"filled_shells": {"La 5d": {"electrons_per_atom": 2.2, "centre_eV": -2.75, "lower_mark_eV": -8.4, "upper_mark_eV": -0.4}, "La 4f": {"electrons_per_atom": 0.2, "centre_eV": -1.91, "lower_mark_eV": -5.5, "upper_mark_eV": -0.2}, "Rh 4d": {"electrons_per_atom": 8.3, "centre_eV": -2.77, "lower_mark_eV": -4.7, "upper_mark_eV": -1.2}, "Ge 4s": {"electrons_per_atom": 1.4, "centre_eV": -8.86, "lower_mark_eV": -11.1, "upper_mark_eV": -4.4}, "Ge 4p": {"electrons_per_atom": 2.7, "centre_eV": -3.36, "lower_mark_eV": -7.3, "upper_mark_eV": -0.7}}, "states_at_the_fermi_level_per_eV_per_atom": 0.45, "mean_states_per_eV_per_atom_in_ranges_from_the_fermi_level": {"−1.5 to 0 eV": 0.57, "−0.3 to 0 eV": 0.56, "0 to 0.3 eV": 0.49, "0 to 1.5 eV": 0.34}, "shares_at_the_fermi_level_percent": {"Rh 4d": 34, "Ge 4p": 33, "La 5d": 21, "Ge 4s": 4, "La 4f": 3, "the rest": 5}, "states_at_the_fermi_level_per_eV_per_atom_of_its_element": {"La 5d": 0.48, "La 4f": 0.077, "Rh 4d": 0.51, "Ge 4s": 0.035, "Ge 4p": 0.29}}, "ground_state": {"method": "r²SCAN", "program": "our DFT code", "energy_above_hull_meV_per_atom": 0, "magnetic_order": "antiferromagnetic", "kind_of_order_is_decided_in_this_method": false}, "notes_on_the_results": {"notes": ["Within 1.5 eV of the Fermi level the density of states, per eV and atom and averaged over about 0.1 eV, is highest (0.89) at the lower end of that range. Within 1.5 eV of the Fermi level it is lowest (0.21) at +0.50 eV.", "The remaining notes are on the crystal's structure and ground state.", "The crystal's relaxation began in space group C2/c with 20 atoms in the primitive cell, and ended within 0.03 Å of the higher symmetry of space group Ibam.", "The magnetic order is undecided, since the lowest states are too close to rank with confidence. DFT often gives a metal weak moments that the real one lacks, so this one's may not be real."]}, "run_times": {"this_property": ["Our DFT code, r²SCAN single point with density of states (40 atoms, 90 k-points, 540-point k-mesh for the density of states, spin-polarised): 41 min on 16 vCPUs (Intel Xeon)."]}}